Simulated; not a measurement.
{"formula": "Ta3Ru4Al", "space_group": "P4/mmm", "property": "relaxed structure and formation energy", "method": {"name": "r²SCAN", "program": "dft", "known_error": "On alloys and other crystals with few anions or none in our tests, it missed measured formation enthalpies by 0.05 eV per atom and volumes by 1.5% on average. Its competing phases and elements may have used any of our builds. Put on one zero, their energies agreed within 0.13 meV per atom in nine of ten, but about one magnetic run in fifty ended in another state."}, "notes": ["A learned potential took the relaxation's first steps, and DFT finished it. No distortion of lower symmetry was looked for, except any that an order of spins or orbitals brings, so the crystal may be unstable against one.", "The values with spin–orbit coupling rest on a further run, with no atom moved and the spins started along c. All the others leave it out.", "The hull is built from a list of measured and predicted phases of these elements, in the same method. Most of those were relaxed by a learned potential and then loosely by DFT, which in a few left the potential's cell as it was.", "In our tests the cohesive energies of 22 transition metals missed by 0.4 eV per atom on average, and a compound carries its elements' errors in proportion.", "The states at the Fermi level are averaged over about 0.1 eV.", "A label such as Ta1 counts that element's sites, in the structure's order.", "The formation energy is relative to bcc Ta, hcp Ru and fcc Al.", "Our list of phases has no other structure of this formula, so none was compared."], "caution": "Some of these results are doubtful; see the notes after them.", "values": {"formation_energy_eV_per_atom": -0.55, "energy_above_hull_meV_per_atom": 81, "cohesive_energy_eV_per_atom": 7.13, "band_gap_eV": 0.0, "states_at_fermi_level_per_eV_per_atom": 0.37, "unenhanced_sommerfeld_coefficient_mJ_per_K2_per_mol_of_atoms": 0.87, "density_g_per_cm3": 13.31, "volume_Å3_per_atom": 15.19, "magnetic_order": "antiferromagnetic", "kind_of_order_is_decided_in_this_method": false, "net_moment_μB_per_formula_unit": 0.0, "formation_energy_with_spin_orbit_eV_per_atom": -0.557, "band_gap_with_spin_orbit_eV": 0.0, "states_at_fermi_level_with_spin_orbit_per_eV_per_atom": 0.38, "dimensions_of_bonding": 3, "is_polar": false, "nearest_neighbours_Å": {"Ru–Al": 2.65, "Ta–Ru": 2.67}, "neighbours": {"Ta1": "8 Ru at 2.82 Å and 6 Ta (4 at 3.08 and 2 at 3.35 Å)", "Ta2": "8 Ru (4 at 2.67 and 4 at 2.68 Å), 1 Al at 3.06 Å and 5 Ta (4 at 3.08 and 1 at 3.35 Å)", "Ru1": "8 Ta (4 at 2.68 and 4 at 2.82 Å) and 5 Ru (4 at 3.08 and 1 at 3.12 Å)", "Ru2": "4 Al at 2.65 Å, 4 Ta at 2.67 Å and 6 Ru (1 at 3.02, 4 at 3.08 and 1 at 3.12 Å)", "Al": "8 Ru at 2.65 Å, 2 Ta at 3.06 Å and 4 Al at 3.08 Å"}, "lowest_mixture_of_other_formulas": [{"formula": "TaRu", "space_group": "P2/m", "share_of_atoms": 0.5, "formation_energy_eV_per_atom": -0.429, "structure_is_from": "our own calculations"}, {"formula": "Ru2TaAl", "space_group": "Fm-3m", "share_of_atoms": 0.5, "formation_energy_eV_per_atom": -0.833, "structure_is_from": "the Materials Project"}], "energy_above_that_mixture_meV_per_atom": 81}, "structure": {"cell": {"a": 3.077, "c": 12.829}, "sites": [["Ta", "1a", 0, 0, 0], ["Ta", "2g", 0, 0, 0.2615], ["Ru", "2h", 0.5, 0.5, 0.1396], ["Ru", "2h", 0.5, 0.5, 0.3824], ["Al", "1b", 0, 0, 0.5]], "relaxed_in": "r²SCAN", "before_relaxation": {"source": "a calculated one from the Alexandria database", "space_group": "P4/mmm", "cell": {"a": 3.092, "c": 12.93}, "sites": [["Ta", "1a", 0, 0, 0], ["Ta", "2g", 0, 0, 0.2609], ["Ru", "2h", 0.5, 0.5, 0.1385], ["Ru", "2h", 0.5, 0.5, 0.3828], ["Al", "1b", 0, 0, 0.5]]}}, "notes_on_the_results": {"notes": ["The magnetic order is undecided, since the lowest states are too close to rank with confidence. DFT often gives a metal weak moments that the real one lacks, so this one's may not be real."]}, "run_times": {"relaxation_and_ground_state": ["The learned potential PET-MAD, first guess at the structure, which DFT may not use (8 atoms): 12 s on 4 vCPUs (AMD EPYC).", "r²SCAN single point, 12 runs: from 5 s (8 atoms, 256 k-points, light settings) to 63 s (16 atoms, 128 k-points, spin-polarised, light settings) on 4 vCPUs, summing to 3.5 min.", "r²SCAN single point, 5 runs (16 atoms, spin-polarised): from 7 s to 14 s (both of those: 128 k-points, light settings) on 16 vCPUs (AMD EPYC), summing to 51 s.", "r²SCAN relaxation, 5 runs (spin-polarised): from 15 s (8 atoms, 768 k-points, 5 steps) to 43 s (16 atoms, 392 k-points, 4 steps) on 16 vCPUs, summing to 1.9 min.", "r²SCAN single point with band energies (16 atoms, 392 k-points, bands at 120 k-points, spin-polarised): 30 s on 16 vCPUs (AMD EPYC).", "r²SCAN single point with density of states (16 atoms, 98 k-points, 784-point k-mesh for the density of states, spin-polarised): 13 s on 16 vCPUs (AMD EPYC).", "r²SCAN+SOC single point with density of states (16 atoms, 98 k-points, 784-point k-mesh for the density of states): 50 s on 16 vCPUs (AMD EPYC).", "Together these used 84 vCPU-minutes."]}}